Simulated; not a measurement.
{"formula": "LaRhAl6", "space_group": "P4/mmm", "property": "surface energy and work function", "of": {"face": "(1 0 2)", "termination": "Al, with 2 Al at 0.40 Å beneath it as cut"}, "method": {"name": "r²SCAN on a slab", "program": "dft", "known_error": "In our r²SCAN tests, work functions were 0.2 eV too low on average and up to 0.7 (37 faces of 16 crystals), and five elements' mean surface energies within 21% of measurement; compounds' are untested."}, "notes": ["The surface stress is rough: in our test on one face of a metal, it went from 0.8 to 1.9 N/m with the mesh and the thickness.", "The cut breaks 19.5 La–Al (3.28 to 3.56 Å), 15.6 Al–Al (2.51 to 3.03 Å) and 3.9 Rh–Al (2.53 Å) bonds per nm², for the two new faces together.", "The slab is bare and stoichiometric. A learned potential (PET-OMat) chose its cut and starting positions, from which r²SCAN relaxed it. A reconstruction may have been missed, and no other thickness was tried."], "structure": {"cell": {"a": 4.282, "c": 8.408}, "sites": [["La", "1a", 0, 0, 0], ["Rh", "1b", 0, 0, 0.5], ["Al", "2h", 0.5, 0.5, 0.1492], ["Al", "4i", 0, 0.5, 0.3387]], "relaxed_in": "r²SCAN", "starting_structure": "a calculated one from the Open Quantum Materials Database", "slab": {"atoms": 32, "thickness_A": 12.0, "surface_cell": {"a": 4.28, "b": 12.0, "gamma": 90.0}}}, "values": {"surface_energy_J_per_m2": 1.22, "work_function_eV": 4.28, "tensile_surface_stress_averaged_over_directions_N_per_m": -0.1, "outer_atoms_move_out_from_slab_middle_A": {"Al": -0.53}}, "ground_state": {"method": "r²SCAN", "program": "dft", "energy_above_hull_meV_per_atom": 17, "magnetic_order": "none"}, "run_times": {"this_property": ["The learned potential PET-OMat, first guess at the structure, which DFT may not use (8 atoms): 6 s on 4 vCPUs (AMD EPYC).", "The learned potential PET-OMat, screening and relaxations of candidate slabs, 3 runs (at most 112 atoms): from 30 s (1 face) to 4.8 min (12 faces) on 16 vCPUs (AMD EPYC), summing to 5.8 min.", "r²SCAN relaxation in a fixed cell, 4 runs (cell with vacuum): from 14 s (16 atoms, 81 k-points, 4 steps) to 41 s (32 atoms, 45 k-points, 5 steps) on 16 vCPUs (Intel Xeon), summing to 2.0 min.", "r²SCAN single point, 5 runs: from 15 s (16 atoms, 728 k-points) to 33 s (32 atoms, 65 k-points, cell with vacuum) on 16 vCPUs (Intel Xeon), summing to 2.1 min.", "r²SCAN single point, 3 runs (8 atoms): from 22 s (1,352 k-points) to 46 s (1,430 k-points) on 4 vCPUs (Intel Xeon), summing to 1.7 min.", "Together these used 2.8 vCPU-hours.", "These runs were for 4 cuts of its faces together."]}}